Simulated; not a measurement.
{"formula": "TlTaO4", "space_group": "P2/c", "property": "effective masses", "method": {"name": "r²SCAN without spin–orbit coupling or phonons, as the bare bands' conductivity masses, averaged over each edge's carriers at 300 K", "program": "The DFT code and BoltzTraP2 26.3.1", "known_error": "In our tests against HSE06 with spin–orbit coupling, r²SCAN's mean masses were 8% off for the electrons of 12 semiconductors and 13% off for the holes of nine, which were mostly too light."}, "notes": ["A carrier's mass is the harmonic mean over directions.", "The distance to the next band is the least at one k-point, among the states within 0.1 eV of the edge.", "Coordinates of k are in the reciprocal axes of the conventional cell.", "The remaining notes are on the crystal's structure and ground state.", "The gap in r²SCAN is typically 20 to 30% too narrow, by our tests."], "structure": {"cell": {"a": 4.98, "b": 5.916, "c": 5.234, "beta": 92.26}, "sites": [["Tl", "2e", 0, 0.1882, 0.25], ["Ta", "2f", 0.5, 0.6716, 0.25], ["O", "4g", 0.2465, 0.1234, 0.6051], ["O", "4g", 0.2922, 0.4034, 0.0554]], "relaxed_in": "r²SCAN", "starting_structure": "a calculated one, made by putting other elements into a structure from the Materials Project or the Crystallography Open Database and relaxing it with the learned potential PET-OMat"}, "values": {"electron_mass_mₑ": 0.77, "electron_masses_by_direction_mₑ": {"normal to the bc plane": 0.43, "along b": 0.81, "along c": 3.1}, "electron_density_of_states_mass_mₑ": 0.97, "effective_density_of_conduction_states_at_300_K_per_cm3": 2.4e+19, "conduction_bottom_at": "Γ", "distance_to_the_next_conduction_band_eV": 0.44, "hole_mass_mₑ": 1.7, "hole_masses_by_direction_mₑ": {"at 5° from [101]": 1.1, "at 2° from [10−1]": 1.9, "along b": 3.3}, "hole_density_of_states_mass_mₑ": 3.8, "effective_density_of_valence_states_at_300_K_per_cm3": 1.9e+20, "valence_top_at": "near k = (0.19, 0.5, 0.37)", "distance_to_the_next_valence_band_eV": 0.03}, "ground_state": {"method": "r²SCAN", "program": "dft", "energy_above_hull_meV_per_atom": 0, "magnetic_order": "none"}, "run_times": {"this_property": ["r²SCAN single point with band energies, 5 runs (12 atoms, 60 k-points): from 8 s (bands at 292 k-points) to 13 s (bands at 320 k-points) on 16 vCPUs (Intel Xeon), summing to 55 s.", "r²SCAN single point with band energies (12 atoms, 60 k-points, bands at 1 k-point): 7 s on 4 vCPUs (Intel Xeon).", "BoltzTraP2, band interpolation and Boltzmann transport (12 atoms, 6 bands, 621 irreducible k-points): 9 s on 4 vCPUs (Intel Xeon).", "Together these used 16 vCPU-minutes."]}}